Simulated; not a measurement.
{"formula": "YMn5Al7", "space_group": "Cm", "property": "electric field gradients and quadrupole couplings", "method": {"name": "r²SCAN", "program": "dft", "known_error": "In our tests on 74 crystals, none a known magnet or with a U, 83 quadrupole couplings lay typically 10% from the measured ones, but small ones can be far off, and in four salts with nearly degenerate d orbitals Fe's Mössbauer splittings were mostly 1.6 to 3 times too large."}, "notes": ["The gradients are for atoms at rest. Vzz is the tensor's principal value of largest size. A coupling is the size of eQVzz/h, for the isotope's tabulated quadrupole moment Q (Stone, IAEA, INDC(NDS)-0833, 2021). A site's number counts its element's sites in the structure's order.", "The gradients are those of the magnetic state, whose order, uneven filling of the orbitals or slight distortion can give a site a gradient or an asymmetry that the structure's symmetry forbids. Where it makes a site's atoms differ, the largest is given. An NQR line leaves out the hyperfine field of that order, which would split it.", "The remaining notes are on the crystal's structure and ground state.", "A non-collinear magnetic order, of which none was calculated, may be lower.", "r²SCAN can give a metal moments that are too large, or that the real one lacks, and can choose the wrong order.", "r²SCAN's large moments on Mn made several metals' volumes over 5% too large in our tests."], "caution": "Some of these results are doubtful; see the notes after them.", "values": {"sites": {"Y": {"Vzz_1e21_V_per_m2": 3.18, "asymmetry": 0.39}, "Mn1": {"Vzz_1e21_V_per_m2": 5.64, "asymmetry": 0.8, "isotope": "55Mn", "quadrupole_coupling_size_MHz": 45.0, "highest_NQR_line_MHz": 12.3}, "Mn2": {"Vzz_1e21_V_per_m2": -5.99, "asymmetry": 0.14, "isotope": "55Mn", "quadrupole_coupling_size_MHz": 47.8, "highest_NQR_line_MHz": 14.3}, "Mn3": {"Vzz_1e21_V_per_m2": -4.96, "asymmetry": 0.58, "isotope": "55Mn", "quadrupole_coupling_size_MHz": 39.6, "highest_NQR_line_MHz": 11.2}, "Al1": {"Vzz_1e21_V_per_m2": -1.61, "asymmetry": 0.52, "Vzz_axis": "along b", "isotope": "27Al", "quadrupole_coupling_size_MHz": 5.72, "highest_NQR_line_MHz": 1.64}, "Al2": {"Vzz_1e21_V_per_m2": -1.67, "asymmetry": 0.72, "Vzz_axis": "along b", "isotope": "27Al", "quadrupole_coupling_size_MHz": 5.93, "highest_NQR_line_MHz": 1.64}, "Al3": {"Vzz_1e21_V_per_m2": -3.06, "asymmetry": 0.93, "Vzz_axis": "along b", "isotope": "27Al", "quadrupole_coupling_size_MHz": 10.8, "highest_NQR_line_MHz": 2.9}, "Al4": {"Vzz_1e21_V_per_m2": -2.39, "asymmetry": 0.77, "Vzz_axis": "at 37° to its shortest bond (to Mn)", "isotope": "27Al", "quadrupole_coupling_size_MHz": 8.47, "highest_NQR_line_MHz": 2.33}, "Al5": {"Vzz_1e21_V_per_m2": 2.74, "asymmetry": 0.95, "Vzz_axis": "along b", "isotope": "27Al", "quadrupole_coupling_size_MHz": 9.7, "highest_NQR_line_MHz": 2.59}}}, "structure": {"cell": {"a": 10.245, "b": 8.85, "c": 5.179, "beta": 120.2}, "sites": [["Y", "2a", 0, 0, 0], ["Mn", "2a", 0.2275, 0, 0.7201], ["Mn", "4b", 0.246, 0.2467, 0.5033], ["Mn", "4b", 0.2505, 0.2553, 0.0024], ["Al", "2a", 0.3363, 0, 0.3089], ["Al", "2a", 0.6498, 0, 0.6535], ["Al", "2a", 0.7701, 0, 0.2767], ["Al", "4b", 0.4963, 0.1542, 0.003], ["Al", "4b", 0.498, 0.2814, 0.5115]], "relaxed_in": "r²SCAN", "starting_structure": "a guess, made by putting other elements into a structure that a learned potential had relaxed, and scaling its cell"}, "ground_state": {"method": "r²SCAN", "program": "dft", "energy_above_hull_meV_per_atom": 60, "magnetic_order": "antiferromagnetic"}, "notes_on_the_results": {"notes": ["By Löwdin's projections, Al3's p orbital along the axis of Vzz holds 0.94 electrons, and the two across it 0.77 each on average; Al4's p orbital along the axis of Vzz holds 0.93 electrons, and the two across it 0.73 each on average; Al5's p orbital along the axis of Vzz holds 0.72 electrons, and the two across it 0.89 each on average. These counts move charge from anions to cations, so they compare only between sites with like neighbours, and to about 0.03 electron. In our tests such counts followed large changes of a gradient, but not always those of about 10%.", "At Y, Mn1, Mn2 and Mn3, a coarser mesh of k-points may change the gradient by up to a quarter, or by 0.04 × 10²¹ V/m² where it is small.", "Where the asymmetry is near 1, Vzz's sign and axis say little.", "The remaining notes are on the crystal's structure and ground state.", "The crystal's relaxation began in space group Imm2 with 13 atoms in the primitive cell, and didn't keep that symmetry."]}, "run_times": {"this_property": ["r²SCAN single point with electric field gradients, 2 runs (26 atoms, spin-polarised): 96 s (240 k-points) and 99 s (128 k-points) on 16 vCPUs (AMD EPYC).", "r²SCAN single point (26 atoms, 288 k-points, spin-polarised): 4.5 min on 16 vCPUs (AMD EPYC).", "Together these used 2.1 vCPU-hours."]}}